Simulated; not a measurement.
{"formula": "Cs2ThO3", "space_group": "C2/m", "property": "Bader charges", "method": {"name": "r²SCAN, with Bader's analysis of the density", "program": "our DFT code", "known_error": "In our tests on over 100 crystals, our DFT code's and VASP's mean charges of an element differed by 0.01 e in the median, and by about 0.3 e at most, in perchlorates, where our DFT code's match a calculation with all the electrons."}, "notes": ["A Bader charge is not an oxidation state: in a salt it's usually smaller, and in an alloy it also counts how the atoms share the space.", "Our own script averages the atoms' charges, and gives any maximum of the density on a bond between two like atoms of a non-metal or metalloid to those atoms.", "The values leave out spin–orbit coupling.", "The remaining notes are on the crystal's structure and ground state.", "The gap in r²SCAN is typically 20 to 30% too narrow, by our tests.", "With spin–orbit coupling a gap in r²SCAN is usually too narrow, so it needn't be nearer the real one than the gap without."], "caution": "The crystal's structure or ground state is in some doubt; see the notes after the results.", "values": {"mean_charges_e": {"Cs": 0.8, "Th": 2.65, "O": -1.42}, "mean_basin_volumes_Å3": {"Cs": 32.4, "Th": 19.1, "O": 16.8}}, "structure": {"cell": {"a": 6.647, "b": 11.465, "c": 7.401, "beta": 107.72}, "sites": [["Cs", "2a", 0, 0, 0], ["Cs", "2d", 0, 0.5, 0.5], ["Cs", "4g", 0, 0.341, 0], ["Th", "4h", 0, 0.1668, 0.5], ["O", "4i", 0.1503, 0, 0.6767], ["O", "8j", 0.2311, 0.2059, 0.3193]], "relaxed_in": "r²SCAN", "starting_structure": "a calculated one from the Alexandria database"}, "ground_state": {"method": "r²SCAN", "program": "our DFT code", "energy_above_hull_meV_per_atom": 0, "magnetic_order": "none"}, "notes_on_the_results": {"notes": ["The remaining notes are on the crystal's structure and ground state.", "Learned potentials relaxed some other structures of this formula and put them higher, and DFT didn't calculate them, so one may still be lower."]}, "run_times": {"this_property": ["Our DFT code, r²SCAN single point with Bader charges (12 atoms, 180 k-points): 53 s on 4 vCPUs (Intel Xeon)."]}}